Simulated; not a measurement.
{"formula": "SrCa8Sb6", "space_group": "R-3", "property": "Mössbauer parameters", "of": {"nucleus": "121Sb"}, "method": {"name": "r²SCAN+rVV10", "program": "dft", "known_error": "In our tests its isomer shifts missed 16 measured ones by 0.5 mm/s on average, and its quadrupole couplings missed 83 measured ones of various elements, three of them Sb's, by 10% in the median."}, "notes": ["The parameters are for atoms at rest. Velocities are for the γ ray of 37.13 keV. The coupling is eQVzz, for the ground level's tabulated quadrupole moment Q of −543 mb (Stone, IAEA, INDC(NDS)-0833, 2021).", "The isomer shift is against InSb, from the density at the nucleus by a straight line that is fitted to the measured shifts of 16 sites. In our tests that line put InSb itself at +0.47 mm/s, and not at zero. How well it ranks similar crystals hasn't been tested.", "Spin–orbit coupling is left out, which can move the gradients at and beside Sb. In our tests it moved some heavy elements' by next to nothing, and Bi's in Bi₂Se₃ by over half.", "Where the asymmetry is near 1, the signs and Vzz's axis say little.", "The remaining notes are on the crystal's structure and ground state.", "The gap in r²SCAN+rVV10 is typically 20 to 30% too narrow, by our tests."], "structure": {"cell": {"a": 8.846, "c": 22.796}, "sites": [["Sr", "3a", 0, 0, 0], ["Ca", "6c", 0, 0, 0.3331], ["Ca", "18f", 0.0011, 0.3322, 0.1151], ["Sb", "18f", 0.0009, 0.3378, 0.924]], "relaxed_in": "r²SCAN+rVV10", "starting_structure": "a calculated one from the Alexandria database"}, "values": {"sites": {"Sb": {"isomer_shift_mm_per_s": 1.49, "quadrupole_coupling_mm_per_s": 1.17, "Vzz_1e21_V_per_m2": -2.66, "asymmetry": 0.85, "Vzz_axis": "towards a neighbouring Ca"}}}, "ground_state": {"method": "r²SCAN+rVV10", "program": "dft", "energy_above_hull_meV_per_atom": 25, "magnetic_order": "none"}, "notes_on_the_results": {"notes": ["By Löwdin's projections, Sb's valence shell holds 1.58 s and 4.33 p electrons, of which the p orbital along the axis of Vzz holds 1.45 electrons, and the two across it 1.44 each on average. These counts move charge from anions to cations, so they compare only between sites with like neighbours, and to about 0.03 electron. In our tests an imbalance of under 0.2 electron followed the gradient poorly. In a few test crystals an s electron was worth about −19 mm/s of shift, and a p electron +1."]}, "run_times": {"this_property": ["r²SCAN+rVV10 single point with electric field gradients (15 atoms, 98 k-points): 8 s on 16 vCPUs (AMD EPYC).", "r²SCAN+rVV10 single point (15 atoms, 98 k-points): 18 s on 16 vCPUs (AMD EPYC).", "Together these used 6.9 vCPU-minutes."]}}